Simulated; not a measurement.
{"formula": "Ag2AsPSe4", "space_group": "P1", "property": "dielectric response", "method": {"name": "r²SCAN perturbation theory for the field, and r²SCAN+rVV10 finite displacements for the vibrations, at 0 K", "program": "dft", "known_error": "In our tests against measurements, in r²SCAN, electronic permittivities over 5, in transition metals' compounds, were typically 16% too high (12 crystals), and static ones under 20 in those compounds were 13% off (10, mostly measured at room temperature)."}, "notes": ["The indices and the reflectance, at normal incidence, hold well below the gap and above the vibrations, and the polarisability is by Clausius and Mossotti's relation. A single permittivity is a mean over directions, and the single index and the reflectance follow from the mean electronic permittivity. The principal indices are listed lowest first, and the birefringence is their spread.", "Tensors have x along a and y in the plane of a and b, and a Born tensor is that of the atom at its site's listed position, with a row for each direction of the field. An element's sites are numbered in the structure's order.", "The listed frequencies are harmonic, at Γ and transverse, with each degenerate set given once. Stability away from Γ wasn't calculated.", "The static permittivity is for a cell that keeps its shape, so it leaves out any part from a piezoelectric strain.", "The remaining notes are on the crystal's structure and ground state.", "r²SCAN+rVV10 puts Cu's and Ag's filled d levels too high, so such a compound's gap is typically 0.6 to 1.1 eV too narrow, and can close."], "structure": {"cell": {"a": 5.795, "b": 5.79, "c": 6.183, "alpha": 90.95, "beta": 91.35, "gamma": 99.41}, "sites": [["Ag", "1a", 0, 0, 0], ["Ag", "1a", -0.0169, 1.0108, 0.4965], ["As", "1a", 0.3582, 0.618, 0.8109], ["P", "1a", 0.5884, 0.3524, 0.3123], ["Se", "1a", 0.2408, 0.4038, 0.1378], ["Se", "1a", 0.3958, 0.2453, 0.6279], ["Se", "1a", 0.6195, 0.9776, 0.2375], ["Se", "1a", 0.9596, 0.6384, 0.7433]], "relaxed_in": "r²SCAN+rVV10", "starting_structure": "a calculated one from the Alexandria database"}, "values": {"static_permittivity": 9.75, "electronic_permittivity": 8.11, "ionic_permittivity": 1.64, "refractive_index": 2.85, "principal_refractive_indices": [2.59, 2.929, 3.01], "birefringence": 0.419, "reflectance_below_the_gap": 0.231, "electronic_polarisability_Å3_per_formula_unit": 34.4, "static_permittivity_tensor": [[9.83, -1.95, -0.27], [-1.95, 9.51, 0.21], [-0.27, 0.21, 9.92]], "electronic_permittivity_tensor": [[8.0, -1.1, -0.17], [-1.1, 7.65, 0.12], [-0.17, 0.12, 8.69]], "born_charges_e": [{"site": "Ag1", "mean": 0.85, "tensor": [[1.02, 0.13, -0.36], [0.03, 0.78, 0.28], [-0.38, 0.21, 0.74]]}, {"site": "Ag2", "mean": 0.86, "tensor": [[0.81, -0.01, 0.36], [0.11, 1.01, -0.3], [0.3, -0.31, 0.75]]}, {"site": "As", "mean": 1.7, "tensor": [[1.81, -0.79, 0.3], [-1.21, 1.91, 0.06], [-0.08, 0.84, 1.38]]}, {"site": "P", "mean": 1.25, "tensor": [[1.69, -1.2, -0.22], [-0.85, 0.98, 0.31], [0.68, -0.02, 1.07]]}, {"site": "Se1", "mean": -0.76, "tensor": [[-1.21, 0.15, 0.04], [0.52, -0.42, -0.2], [-0.35, -0.21, -0.65]]}, {"site": "Se2", "mean": -0.92, "tensor": [[-0.56, 0.62, -0.21], [0.22, -1.27, 0], [-0.13, -0.33, -0.94]]}, {"site": "Se3", "mean": -1.5, "tensor": [[-1.55, 0.97, 0.53], [0.26, -1.65, -0.55], [0.27, -0.37, -1.28]]}, {"site": "Se4", "mean": -1.47, "tensor": [[-2.01, 0.14, -0.44], [0.92, -1.34, 0.42], [-0.31, 0.19, -1.07]]}], "infrared_active_frequencies_cm-1": [36, 46, 57, 59, 63, 77, 102, 115, 119, 124, 142, 147, 148, 171, 183, 224, 240, 271, 318, 340, 376], "permittivity_that_each_adds": [0.08, 0.02, 0.02, 0.05, 0.02, 0.19, 0.03, 0.05, 0.07, 0.05, 0.17, 0.09, 0.09, 0.06, 0.14, 0.1, 0.14, 0.08, 0.06, 0.08, 0.06], "other_optical_frequencies_cm-1": [], "highest_polar_longitudinal_frequency_cm-1": 380}, "ground_state": {"method": "r²SCAN+rVV10", "program": "dft", "energy_above_hull_meV_per_atom": 87, "magnetic_order": "none"}, "notes_on_the_results": {"notes": ["Of the 1.64 that the ions add to the mean permittivity, 0.19 comes from the vibration at 77 cm⁻¹ (kinetic energy 45% Ag and 39% Se), 0.17 from that at 142 cm⁻¹ (74% Se and 16% Ag) and 0.14 from that at 183 cm⁻¹ (57% Se and 39% Ag). The polar vibrations' mean frequency, weighted by what each adds and taken over inverse squares, is 118 cm⁻¹. That leaves out those under 46 cm⁻¹, which together add only 0.08.", "The lowest optical vibration's kinetic energy is 55% Ag and 43% Se, and the highest one's 76% P and 24% Se."]}, "run_times": {"this_property": ["r²SCAN+rVV10 finite-difference Γ-point phonons with their ground state (8 atoms, 90 k-points): 5.5 min on 16 vCPUs (Intel Xeon).", "r²SCAN DFPT permittivity and Born charges with their ground state (8 atoms, 90 k-points, further k-points of its own for the field's response): 62 s on 16 vCPUs (Intel Xeon).", "Together these used 1.8 vCPU-hours."]}}